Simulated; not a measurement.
{"property": "formation energy and charge levels of a defect in a 2D semiconductor or insulator", "host": "monolayer MoS₂ (2H)", "formula": "MoS2", "defect": "Te on a site of S beside Te on a site of S across the layer", "symbol": "Te_S–Te_S(across)", "series": ["Atoms on a site of S, beside another of the same across the layer, in monolayer MoS₂, with what is put in changing", "Monolayers with Te on the site of an anion beside Te on the site of an anion across the layer, with the host changing"], "method": "Plane-wave PAW DFT in our DFT code, on a free-standing monolayer that repeats only in its plane, with no symmetry and no vibrations. r²SCAN+rVV10 made 68 rough relaxations in a cell of 48 sites at one k-point, from different sites, remade bonds, random moves and net spins, and from the lowest neutral shapes among 120 relaxations in a learned potential. The search had no starts from the learned potential PET-MAD. In 3,051 other cases its starts gave a neutral form over 0.1 eV (4% of a typical gap) below the other first starts' in 1.0%, and such a form of another defect in 2.4%. That test covered only neutral states. r²SCAN+rVV10 relaxed the lowest few at each charge in the main cell of 108 sites at Γ, and HSE06, which has no dispersion here, relaxed the lowest few of those, and each charge's shape at the next. r²SCAN+rVV10 also tried HSE06's lowest. rev-vdW-DF2 relaxed only r²SCAN+rVV10's lowest, or failing that HSE06's. Each of these three functionals has its own lattice, which is held. Forces were brought under 0.025 eV/Å. The charges from −2 to +2 were tried. The screened hybrid is a single point on HSE06's structure. It is r²SCAN with a share of exact exchange that follows the sheet's calculated screening, from 6% at short range to 100% at long range. Spin–orbit coupling is only in the values that name it, which are single points with any moment along the normal. Each listed charge's lowest state in the main cell was tested by our DFT code's search for lower electronic states. A charged cell is corrected to a lone defect by our own form of the dielectric-slab correction (after Komsa and others, Phys. Rev. X 4, 031044), with r²SCAN+rVV10's static polarisabilities and the far atoms' potentials. The large cell has 243 sites.", "lab_check_and_known_error": "This kind missed its lab check for levels, sites and ionisation energies, and passed it for the type of doping. The levels were measured by tunnelling in Mo and W dichalcogenides on substrates, while these sheets are free, and are themselves uncertain by 0.1 to 0.35 eV. With spin–orbit shifts added, HSE06's one-electron levels missed 21 measured depths by 0.30 eV on average (14% of the gap, against a mark of 10%), mostly by being shallower, and ordered 87% of clearly different pairs rightly. Its charge transition levels missed 12 by 0.29 eV (15%), the screened hybrid's by 0.27 (14%), and both ordered only 55% rightly. HSE06 had the measured type of doping in 24 of 26 cases, and the site, shape or spin in 10 of 14, some of them measured on thicker crystals, and two hosts' ionisation energies missed by 3% on average. Before doubtful measurements were set aside those were 25 of 29, 10 of 15 and, for three hosts, 6%. No formation energy was checked against a measurement. In r²SCAN+rVV10, and mostly in Mo and W dichalcogenides, a cell about twice as large moved formation energies and levels by 0.02 eV on average (under 1% of the mean energy or gap), though a shallow carrier's can move by 0.2. In that functional VASP repeated 49 formation energies to 0.02 eV on average (0.7% of their mean size), and 99 levels to under 0.01 eV (0.3% of the gap). In 59 cases from across this kind, a search with three times the starts found an HSE06 state that was over 0.1 eV lower (4% of a typical gap) at 10 of 195 charges, by up to 0.85 eV, though at none in a Mo or W dichalcogenide.", "definitions": "A defect counts as named while its guests stay near their sites and no other atom leaves its own by most of a bond. Other defects of the same atoms, such as swaps, weren't searched in full. Charge transition levels are thermodynamic, between the lowest shapes and spins found at each charge, and include the weakly screened energy of charging a sheet in vacuum. Of the band gaps, only the screened hybrid's and G₀W₀'s have that energy too, so a level just beyond another method's edge (a negative depth) can be inside a free sheet's gap. The screened hybrid's depths can be a few tenths of an eV too large, as its gap is mostly wider than G₀W₀'s and lacks spin–orbit coupling. A substrate or a dielectric would narrow the gap, and make donors and acceptors shallower. A carrier spreads over the cell if its mean weight on the outer half of the atoms is over 60% of that on all. A charge that is only such a carrier isn't counted, and a method that doesn't hold a charge has no value for its levels. A defect that is positive at mid-gap acts as a donor, and one that is negative as an acceptor, while a neutral one may still be a deep trap. There two charges are given where a level lies within 0.1 eV, and a neutral defect's spread carrier counts as given up. The screening length is 2π times the in-plane polarisability. One-electron levels are Kohn–Sham eigenvalues above that method's valence band, aligned by the far atoms with no charge correction. They're among the ten bands on either side of the last filled one, less those that spread over the cell. Without spin or spin–orbit coupling each holds two electrons. HSE06's solid reservoirs have r²SCAN+rVV10's cells, which are scaled to its own minimum unless they hold layers, chains or molecules. In a limit that is rich in one of the host's elements, the monolayer sets the other's, and no further compound is considered. A method in which the monolayer is unstable against its elements has no such limits. Heights count from the bent sheet, and nearest atoms are in Å from the defect's middle, with z along the normal. Moments are Hirshfeld's. A small v is a vacancy.", "notes": ["At the charge +2, r²SCAN+rVV10 didn't hold a further hole at the defect.", "At the charge +1, HSE06 didn't hold a further hole at the defect.", "At the charge -1, r²SCAN+rVV10 didn't hold a further electron at the defect.", "At the charge -2, r²SCAN+rVV10 didn't hold a further electron at the defect."], "host_values": {"lattice_constants_Å": {"HSE06": [3.15], "r²SCAN+rVV10": [3.172], "rev-vdW-DF2": [3.17]}, "bonds_in_HSE06_Å": {"Mo–S": [2.39]}, "band_gap_eV": {"HSE06": 2.22, "screened hybrid": 2.75, "r²SCAN+rVV10": 1.77, "rev-vdW-DF2": 1.73, "r²SCAN+rVV10 with spin–orbit coupling": 1.73, "G₀W₀ from r²SCAN, on HSE06's structure": 2.49}, "valence_band_from_the_vacuum_eV": {"HSE06": -6.38, "screened hybrid": -6.66, "r²SCAN+rVV10": -6.16, "rev-vdW-DF2": -6.16, "r²SCAN+rVV10 with spin–orbit coupling": -6.12}, "static_screening_length_in_r²SCAN+rVV10_Å": 42.2, "formation_energy_eV_per_formula_unit": {"HSE06": -2.92, "r²SCAN+rVV10": -2.78, "rev-vdW-DF2": -2.68}}, "formation_energy_when_neutral_eV": {"from solid Te (P3_121) and α-S": {"HSE06": 2.12, "r²SCAN+rVV10": 2.3, "rev-vdW-DF2": 2.29, "r²SCAN+rVV10 in the large cell": 2.3}, "on the two limits": "They are lower bounds, since a guest's own compounds with the host's elements may form first, which can raise them by several eV.", "Mo-rich, with Te from solid Te (P3_121)": {"HSE06": -0.8, "r²SCAN+rVV10": -0.47, "rev-vdW-DF2": -0.38}, "S-rich, with Te from solid Te (P3_121)": {"HSE06": 2.12, "r²SCAN+rVV10": 2.3, "rev-vdW-DF2": 2.29}}, "energy_to_part_it_into_its_two_neutral_defects_eV": {"HSE06": -0.04, "r²SCAN+rVV10": -0.04, "rev-vdW-DF2": -0.05}, "charge_with_the_Fermi_level_at_mid_gap": {"HSE06": "0", "screened hybrid": "0", "r²SCAN+rVV10": "0", "rev-vdW-DF2": "0"}, "charges_stable_within_the_gap": {"HSE06": [0], "screened hybrid": [0]}, "charge_transition_levels": [], "agreement_of_the_methods": "HSE06, r²SCAN+rVV10 and rev-vdW-DF2 agree on the sign of the formation energy from the elements, and span 0.18 eV, or 8% of the largest. HSE06, screened hybrid, r²SCAN+rVV10 and rev-vdW-DF2 agree on its charge at mid-gap.", "states": [{"charge": 0, "method": "HSE06", "net_spin_μB": 0, "structure": "One Te lies 0.33 Å outwards from a site of S, with 3 Mo at 2.68 Å. One Te lies 0.33 Å outwards from a site of S, with 3 Mo at 2.68 Å. The two sites are 3.10 Å apart, one above the other. The Te and the other Te are 3.76 Å apart.", "Bader_charges_e": ["Te -0.10", "Te -0.10"], "one_electron_levels_in_the_gap_eV": {"HSE06": [], "r²SCAN+rVV10 with spin–orbit coupling": []}, "nearest_atoms": ["Te 0.00 0.00 1.88", "Te 0.00 0.00 -1.88", "Mo 0.00 -1.91 0.00", "Mo 1.65 0.95 0.00", "Mo -1.65 0.95 0.00", "S 3.20 0.00 -1.55", "S 1.60 -2.77 1.55", "S 1.60 -2.77 -1.55", "S 3.20 0.00 1.55", "S 1.60 2.77 1.55", "S 1.60 2.77 -1.55", "S -3.20 0.00 -1.55", "S -1.60 -2.77 1.55", "S -1.60 -2.77 -1.55", "S -1.59 2.77 1.55", "S -1.60 2.77 -1.55", "S -3.20 0.00 1.55"]}], "run_times": ["r²SCAN+rVV10 single point in our DFT code (48 atoms): 16 s on 4 vCPUs (AMD EPYC).", "r²SCAN+rVV10 rough relaxations of the search, up to eight in turn, in our DFT code, 15 runs (48 atoms): 29 to 1,092 s each on 4 vCPUs (AMD EPYC 9755).", "relaxations with a learned potential, and not DFT (48 atoms): 7 s on one shared H100.", "r²SCAN+rVV10 single point in our DFT code, 3 runs (108 atoms): 25 to 46 s each on 16 vCPUs (AMD EPYC, AMD EPYC 9755).", "r²SCAN+rVV10 relaxation in our DFT code, 8 runs (108 atoms): 59 to 230 s each on 16 vCPUs (AMD EPYC 9755, Intel Xeon 6975P-C).", "HSE06 single point in our DFT code (108 atoms): 13 s on one H200.", "HSE06 relaxation in our DFT code, 2 runs (108 atoms): 13 to 16 s each on one H100.", "HSE06 search for a lower electronic state in our DFT code (108 atoms): 36 s on one H100.", "r²SCAN+rVV10 search for a lower electronic state in our DFT code (108 atoms): 431 s on 16 vCPUs (AMD EPYC 9755).", "screened hybrid single point in our DFT code (108 atoms): 22 s on one H200.", "screened hybrid single point with a search for a lower electronic state in our DFT code (108 atoms): 37 s on one H100.", "rev-vdW-DF2 single point in our DFT code (108 atoms): 21 s on 16 vCPUs (AMD EPYC).", "rev-vdW-DF2 relaxation with a search for a lower electronic state in our DFT code (108 atoms): 84 s on 16 vCPUs (AMD EPYC 9755).", "r²SCAN+rVV10 spin–orbit single point in our DFT code (108 atoms): 10 s on one H200.", "r²SCAN+rVV10 spin–orbit single point with a search for a lower electronic state in our DFT code (108 atoms): 16 s on one H100.", "r²SCAN+rVV10 single point in our DFT code (243 atoms): 14 s on one H200.", "r²SCAN+rVV10 relaxation in our DFT code (243 atoms): 19 s on one H100."]}